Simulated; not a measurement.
{"formula": "V5Fe", "space_group": "Cmmm", "property": "magnetocrystalline anisotropy and orbital moments", "method": {"name": "r²SCAN with spin–orbit coupling, in the projected form, by second variation, summed by tetrahedra", "program": "dft", "known_error": "On 20 ferromagnetic metals in our tests, given their measured structures and orders, it had the measured easy direction for 16 and the anisotropy constant within a factor of two for 10, but another order can reverse its sign. r²SCAN has no unique form for spins that can tilt. On 60 random magnets with small cells, in the DFT code but with smearing, older PAW data and coarser k-meshes, the spin–orbit part in its multicollinear form, which we trust less, differed from the projected form's by a median of 21%, and had the other sign for 6. In the projected form, second variation came within 10% of self-consistent runs for 56 of the 58 of those that had both."}, "notes": ["The anisotropy is for 0 K, and includes the dipolar energy. We haven't tested the orbital moments against measurements.", "An element's sites are numbered as they come in the structure.", "The remaining notes are on the crystal's structure and ground state.", "r²SCAN puts the magnetic metals Cr, Fe and Co too low in energy beside many of their compounds, so one that has been made can seem unstable, most of all where that element is among its competing phases.", "r²SCAN can give a metal moments that are too large, or that the real one lacks, and can choose the wrong order."], "values": {"anisotropy_constant_MJ_per_m3": 0.089, "anisotropy_energy_meV_per_magnetic_atom": 0.021, "easy_axis": "a", "hard_axis": "b", "direction_is_clear_of_the_k_point_error": true, "orbital_moments_μB": {"spins along a": {"V1": -0.002, "V2": -0.01, "V3": -0.009, "Fe": 0.024}, "spins along c": {"V1": -0.004, "V2": -0.005, "V3": -0.013, "Fe": 0.022}}}, "structure": {"cell": {"a": 4.159, "b": 8.862, "c": 4.116}, "sites": [["V", "2a", 0, 0, 0], ["V", "4i", 0, 0.3356, 0], ["V", "4j", 0, 0.1622, 0.5], ["Fe", "2c", 0.5, 0, 0.5]], "relaxed_in": "r²SCAN", "starting_structure": "a calculated one from the Open Quantum Materials Database"}, "ground_state": {"method": "r²SCAN", "program": "dft", "energy_above_hull_meV_per_atom": 9, "magnetic_order": "ferrimagnetic"}, "notes_on_the_results": {"notes": ["Spin–orbit coupling is added to the collinear state by second variation. In r²SCAN the spin moments within atomic spheres are V1 −0.55, V2 0.33, V3 0.44, Fe −1.24 μB. The magnetic atoms are taken to be those of V1 and Fe.", "The easiest direction is a. Spins along c cost 0.0211 meV per magnetic atom more, and along b, the hardest, 0.0614. The barrier between the first two is K = 0.089 MJ/m³, to within about 0.006 from the k-points and how they are summed.", "In meV per magnetic atom, the energy along c less that along a is made of +0.0193 from spin–orbit coupling in second variation with smearing, +0.0025 from removing the smearing and −0.0006 from the dipolar fields between the atoms (without a sample's shape). Half the change in each element's spin–orbit energy is V +0.0084, Fe +0.0114. That splits what two elements cause together equally between them, and would add up to the first part if second order were exact.", "Orbital moments are means over a site's atoms, projected on orthogonalised (Löwdin) atomic orbitals, in second variation, and positive where parallel to the atom's spin.", "The dipolar part is summed over the spin density of the run without spin–orbit coupling. It leaves out each atom's field on itself, taking an atom to be all the points that lie nearest to it. With touching spheres as the atoms, it would be −0.0005 meV per magnetic atom, in place of −0.0006.", "In its projected form, r²SCAN sees the spin density only along the direction that is being tested, so a tilt of the spins away from that direction has no exchange field.", "The finest k-mesh has 5,184 points. The directions' energies are summed on it by tetrahedra, which have no smearing but converge more slowly with the k-mesh. The density, the spin and orbital moments and the elements' shares have a Gaussian smearing of 0.1 eV. The PAW data and the cutoff, of 561 eV, are the defaults of the DFT code."]}, "run_times": {"this_property": ["r²SCAN single point (6 atoms, 648 k-points, spin-polarised): 34 s on 4 vCPUs (Intel Xeon).", "NumPy and SciPy, dipolar sum over the spin density: 3 s on 4 vCPUs (Intel Xeon).", "r²SCAN single point with force-theorem magnetic anisotropy, continued from the converged state (6 atoms, 648 k-points, 5,184-point k-mesh for the non-self-consistent bands, spin-polarised): 6.7 min on 4 vCPUs (Intel Xeon).", "Together these used 29 vCPU-minutes."]}}